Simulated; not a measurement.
{"formula": "K2TiS3", "space_group": "C2/c", "property": "electronic permittivity and Born charges", "method": {"name": "HSE06 perturbation theory, with the ions held, on the structure from r²SCAN+rVV10", "program": "dft", "known_error": "In our tests of HSE06 on 19 crystals without moments, the electronic permittivity was typically 2% from the measured one, and at worst 35% too low."}, "notes": ["The indices and the reflectance, at normal incidence, hold well below the gap and above the vibrations, and the polarisability is by Clausius and Mossotti's relation. A single permittivity is a mean over directions, and the single index and the reflectance follow from the mean electronic permittivity. The principal indices are listed lowest first, and the birefringence is their spread.", "Tensors have x along a and y in the plane of a and b, and a Born tensor is that of the atom at its site's listed position, with a row for each direction of the field. An element's sites are numbered in the structure's order.", "The structure's stability wasn't tested in HSE06.", "The remaining notes are on the crystal's structure and ground state.", "The gap in r²SCAN+rVV10 is typically 20 to 30% too narrow, by our tests."], "caution": "Some of these results are doubtful; see the notes after them.", "structure": {"cell": {"a": 11.555, "b": 8.312, "c": 6.493, "beta": 93.18}, "sites": [["K", "8f", 0.1576, 0.1659, 0.2234], ["Ti", "4e", 0, 0.5849, 0.25], ["S", "4e", 0, 0.8505, 0.25], ["S", "8f", 0.1398, 0.4862, 0.4999]], "relaxed_in": "r²SCAN+rVV10", "starting_structure": "a calculated one from the Materials Project"}, "values": {"electronic_permittivity": 4.46, "refractive_index": 2.11, "principal_refractive_indices": [1.886, 2.018, 2.4], "birefringence": 0.514, "reflectance_below_the_gap": 0.128, "electronic_polarisability_Å3_per_formula_unit": 19.9, "electronic_permittivity_tensor": [[3.56, 0, -0.1], [0, 4.07, 0], [-0.1, 0, 5.75]], "born_charges_e": [{"site": "K", "mean": 1.25, "tensor": [[1.3, -0.35, 0.04], [-0.16, 1.33, -0.06], [0.05, -0.02, 1.13]]}, {"site": "Ti", "mean": 3.47, "tensor": [[1.76, 0, -0.21], [0, 2.8, 0], [-0.03, 0, 5.86]]}, {"site": "S1", "mean": -1.89, "tensor": [[-0.98, 0, -0.02], [0, -3.54, 0], [0.06, 0, -1.14]]}, {"site": "S2", "mean": -2.05, "tensor": [[-1.69, 0.05, 0.07], [0.08, -0.96, 0.51], [-0.06, 1.14, -3.49]]}]}, "ground_state": {"method": "r²SCAN+rVV10", "program": "dft", "energy_above_hull_meV_per_atom": 0, "magnetic_order": "none"}, "notes_on_the_results": {"notes": ["Where the gap without exact exchange is narrow or closed, as it is here, HSE06's electronic permittivity can be far off."]}, "run_times": {"this_property": ["HSE06 single point (12 atoms, 30 k-points): 16 s on 16 vCPUs (AMD EPYC).", "HSE06 DFPT permittivity and Born charges with their ground state (12 atoms, 30 k-points, further k-points of its own for the field's response): 57 s on 32 vCPUs (AMD EPYC).", "Together these used 35 vCPU-minutes."]}}